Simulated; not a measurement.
{"formula": "Ge2Ta2O7", "space_group": "Cmc2_1", "property": "elastic stiffness", "method": {"name": "r²SCAN, from the stresses under small strains with the atoms relaxed, at 0 K", "program": "dft", "known_error": "In our tests of r²SCAN on semiconductors and insulators without moments, the bulk modulus was typically 6% from the measured one (167 crystals), and the shear modulus 4%, mostly too high (57)."}, "notes": ["The values leave out spin–orbit coupling.", "The remaining notes are on the crystal's structure and ground state.", "The gap in r²SCAN is typically 20 to 30% too narrow, by our tests."], "caution": "Some of these results are doubtful; see the notes after them.", "structure": {"cell": {"a": 3.907, "b": 26.117, "c": 5.691}, "sites": [["Ge", "4a", 0, 0.0672, 0], ["Ge", "4a", 0, 0.2116, 0.3516], ["Ta", "4a", 0, 0.3374, 0.4053], ["Ta", "4a", 0, 0.4449, 0.9353], ["O", "4a", 0, 0.0577, 0.3508], ["O", "4a", 0, 0.1495, 0.9347], ["O", "4a", 0, 0.2768, 0.2201], ["O", "4a", 0, 0.2981, 0.6849], ["O", "4a", 0, 0.3863, 0.1219], ["O", "4a", 0, 0.4059, 0.603], ["O", "4a", 0, 0.494, 0.1676]], "relaxed_in": "r²SCAN", "starting_structure": "a calculated one from the Alexandria database"}, "values": {"bulk_modulus_GPa": null, "shear_modulus_GPa": null, "young_modulus_GPa": null, "poisson_ratio": null, "elastically_stable": null, "elastic_constants_GPa": null, "density_g_per_cm3": 7.08}, "ground_state": {"method": "r²SCAN", "program": "dft", "energy_above_hull_meV_per_atom": 160, "magnetic_order": "none"}, "notes_on_the_results": {"notes": ["A strain of about 1% moves atoms by up to 0.45 Å, and that cell ends about 17 meV per atom below the relaxed crystal. So the crystal is unstable, or only a small barrier keeps it from a lower structure, and there are no reliable elastic constants. Atoms of the site Ge2, counting that element's sites in the structure's order, move furthest, one of them roughly along [201], under the strain ε₃ = −1%, ε₆ = +1.5% (x along a and y in the plane of a and b).", "A linear fit to the stresses all the same gives, in GPa, C₁₁ = 280, C₁₂ = 81.1, C₁₃ = 76.0, C₂₂ = 159, C₂₃ = 37.6, C₃₃ = 119, C₄₄ = 18.1, C₅₅ = 56.6, C₆₆ = −20.6 (atoms relaxed under strains of about 1%, x along a and y in the plane of a and b). By those the crystal would be mechanically unstable, but such a fit can't show that it is. These numbers may be far off, and don't count as results.", "That fit includes the lower structure's stress, so its numbers aren't this crystal's."]}, "run_times": {"this_property": ["r²SCAN relaxation in a fixed cell for the elastic constants, 6 runs (22 atoms, 80 k-points): from 37 s (8 steps) to 64 s (11 steps) on 16 vCPUs (AMD EPYC), summing to 5.4 min."]}}